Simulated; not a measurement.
{"material": "amorphous Si₃N₄", "defect": "Nb in place of Si", "method": "These results are calculated by density functional theory, in the hybrid HSE06 unless a key names another functional. The film is modelled by 6 periodic cells, with no surface, which were chosen from 32 for a low energy, a wide gap and few dangling bonds. First learned NEP potentials quenched them from the melt at about 20 K/ps and a chosen density, with springs against gas molecules, and the learned PET-MAD-S 1.6 annealed those. r²SCAN then aged each by keeping whichever of over 100 local disturbances lowered it, and r²SCAN+rVV10 relaxed it to zero stress. Plain r²SCAN then relaxed its atoms once more. Each site is a random Si atom of a cell. The film only relaxes about the defect, and isn't melted or annealed with it, so an impurity that was there during growth may be bonded otherwise. Our plane-wave PAW DFT code relaxed each charge at fixed volume and spin, first in r²SCAN (500 eV) from distorted starts and from the neighbouring charges' structures, and then in HSE06 (450 eV) from the best of those, at Γ. Spin–orbit coupling and zero-point motion are left out. Charged cells have Kumagai and Oba's correction, and vertical levels that of Gake et al., both in our own code, with the film's dielectric constants from perturbation theory in r²SCAN, at Γ in one to three of its cells.", "known_error": "In our tests, mostly on vacancies, H and main-group guests in oxides and nitrides, a site's thermodynamic level in HSE06 moved by 0.05 eV in VASP at the same structures (root mean square), by 0.2 in a cell four times as large, and by 0.2 with 60% more starts, which moved a mean of six sites by 0.1. Most hardly moved, and a few by 1 eV or more. Those starts moved HSE06's vertical levels by 0.4 eV, and formation energies in both HSE06 and r²SCAN by 0.2, apart from two sites in Si₃N₄. Where we compared them, HSE06's gaps of such cells lay from about 1.5 eV under measured ones (SiO₂ and AlN) to about 1 over (Nb₂O₅), so whether a level near an edge is in a real film's gap isn't settled.", "check_against_measurements": "We found no measured level of an identified defect in an amorphous nitride. In HSE06, eleven vertical levels in amorphous oxides were 0.9 eV from measured absorption, photoemission and detrapping energies (root mean square), which misses our bar of 0.6, though an absorption also has the attraction that these leave out. The error in a change was 1.2 eV, against 2.1 for predicting none. HSE06's thermodynamic levels in two silicate glasses failed against redox potentials in melts: under 80% of pairs were in order, and changes were worse than predicting none. A melt compensates each charge and these cells don't, and the errors follow the defect's charge, by about 1 eV for each unit.", "definitions": "A level is the Fermi level at which two relaxed charges are equal in energy, whatever barrier lies between them. A vertical level keeps the atoms of its first charge, and has no attraction between electron and hole. Each method's edges are its own highest filled and lowest empty levels of the same cell with nothing added. They can be tail states, and they and the film's own traps can lie on the miscoordinated atoms that a fast quench leaves. U is the level at which a charge gains an electron less that at which it loses one. It is given only at sites where every carrier is on or beside the defect, and the spin on the Nb changes in both steps with no bond between anions made or broken, so its mean needn't be the difference of the mean levels. A carrier counts as spread if under about half of it lies in a sphere of 15 atoms' volume. So small a cell can't hold a shallow, hydrogen-like state. A state with no unpaired electron is spin-restricted. Each method has its own state of each charge, which is the lowest that it found, except that one with a spread carrier has to be 0.7 eV lower to count, and one with a carrier trapped elsewhere 0.5 eV. Charges that weren't tried can be lower, as the film itself can trap further carriers. A bond is any contact within 0.45 Å of the covalent radii's sum that no third atom bridges at over 80°. Formation energies have the Fermi level at the method's own valence edge, and exchange atoms with bcc Nb and Si. They leave out what the glass itself gained, where undoing the defect shows a gain. If the Nb held all the change, its formal valence would be the charge plus 4.", "charges_tried": ["+1", "0", "−1"], "sites": 6, "levels": [{"charges": "+1/0", "above_valence_edge_in_hse06_ev": {"mean": 1.94, "standard_deviation": 0.28, "sites": 6}, "below_conduction_edge_in_hse06_ev": {"mean": 2.27, "standard_deviation": 0.4, "sites": 6}, "above_valence_edge_by_site_in_hse06_ev": [2.11, 1.61, 1.59, 2.3, 2.01, 1.99], "above_valence_edge_in_r2scan_ev": {"mean": 1.4, "standard_deviation": 0.27, "sites": 6}}, {"charges": "0/−1", "above_valence_edge_in_hse06_ev": {"mean": 2.62, "standard_deviation": 0.35, "sites": 6}, "below_conduction_edge_in_hse06_ev": {"mean": 1.59, "standard_deviation": 0.45, "sites": 6}, "above_valence_edge_by_site_in_hse06_ev": [2.17, 2.87, 2.64, 2.25, 3.07, 2.7], "above_valence_edge_where_all_carriers_are_on_or_beside_the_defect_in_hse06_ev": {"mean": 2.69, "standard_deviation": 0.34, "sites": 5}, "above_valence_edge_in_r2scan_ev": {"mean": 1.99, "standard_deviation": 0.39, "sites": 6}, "notes_on_hse06": ["At 1 of the 6 sites a carrier lies mainly on the film's atoms beyond the defect's first neighbours at charge −1, in a trap that the film has anyway or that the defect made."]}, {"charges": "+1/−1", "above_valence_edge_in_hse06_ev": {"mean": 2.28, "standard_deviation": 0.15, "sites": 6}, "below_conduction_edge_in_hse06_ev": {"mean": 1.93, "standard_deviation": 0.32, "sites": 6}, "above_valence_edge_by_site_in_hse06_ev": [2.14, 2.24, 2.12, 2.27, 2.54, 2.34], "above_valence_edge_where_all_carriers_are_on_or_beside_the_defect_in_hse06_ev": {"mean": 2.28, "standard_deviation": 0.17, "sites": 5}, "above_valence_edge_in_r2scan_ev": {"mean": 1.69, "standard_deviation": 0.15, "sites": 6}, "notes_on_hse06": ["At 1 of the 6 sites a carrier lies mainly on the film's atoms beyond the defect's first neighbours at charge −1, in a trap that the film has anyway or that the defect made."]}], "vertical_levels": [{"from_charge": "+1", "to_charge": "0", "above_valence_edge_in_hse06_ev": {"mean": 2.66, "standard_deviation": 0.32, "sites": 6}, "below_conduction_edge_in_hse06_ev": {"mean": 1.55, "standard_deviation": 0.41, "sites": 6}, "above_valence_edge_by_site_in_hse06_ev": [2.92, 2.36, 2.21, 3.04, 2.74, 2.7]}, {"from_charge": "0", "to_charge": "+1", "above_valence_edge_in_hse06_ev": {"mean": 1.2, "standard_deviation": 0.25, "sites": 6}, "below_conduction_edge_in_hse06_ev": {"mean": 3.01, "standard_deviation": 0.37, "sites": 6}, "above_valence_edge_by_site_in_hse06_ev": [1.31, 0.91, 0.97, 1.61, 1.26, 1.16]}, {"from_charge": "0", "to_charge": "−1", "above_valence_edge_in_hse06_ev": {"mean": 3.82, "standard_deviation": 0.32, "sites": 6}, "below_conduction_edge_in_hse06_ev": {"mean": 0.39, "standard_deviation": 0.39, "sites": 6}, "above_valence_edge_by_site_in_hse06_ev": [3.97, 3.67, 3.36, 4.3, 3.95, 3.66], "notes_on_hse06": ["At 1 of the 6 sites it lies within the conduction band."]}, {"from_charge": "−1", "to_charge": "0", "above_valence_edge_in_hse06_ev": {"mean": 1.5, "standard_deviation": 0.67, "sites": 5}, "below_conduction_edge_in_hse06_ev": {"mean": 2.72, "standard_deviation": 0.75, "sites": 5}, "above_valence_edge_by_site_in_hse06_ev": [0.43, 1.9, 1.97, null, 1.97, 1.26], "notes_on_hse06": ["At 1 of the 6 sites there is no value, as a carrier lay away from the defect, the orbital nearest the gap wasn't the defect's, the changed state wasn't found on it, or a calculation failed. The mean leaves such sites out."]}], "u_by_charge_in_hse06_ev": {"0": {"mean": 0.83, "standard_deviation": 0.48, "sites": 5}}, "states_in_hse06": [{"charge": "+1", "sites_where_it_is_the_lowest_of_the_charges_tried_somewhere_in_the_gap": 6, "sites_by_unpaired_electrons": {"0": 6}, "bonds_of_the_added_Nb": {"N": {"mean_number": 5.3, "mean_length_angstrom": 2.09}}, "formation_energy_in_r2scan_ev": {"mean": 0.19, "standard_deviation": 0.83, "sites": 6}}, {"charge": "0", "sites_by_where_its_carriers_lie": {"on or beside the defect": 6}, "sites_where_it_is_the_lowest_of_the_charges_tried_somewhere_in_the_gap": 5, "sites_by_unpaired_electrons": {"1": 6}, "sites_by_element_with_most_spin": {"Nb": 6}, "spin_on_the_added_Nb_where_the_state_has_unpaired_electrons": {"mean": 0.68, "standard_deviation": 0.09, "sites": 6}, "bonds_of_the_added_Nb": {"N": {"mean_number": 5.3, "mean_length_angstrom": 2.13}}, "formation_energy_in_r2scan_ev": {"mean": 1.59, "standard_deviation": 0.93, "sites": 6}}, {"charge": "−1", "sites_by_where_its_carriers_lie": {"on or beside the defect": 5, "some trapped elsewhere in the film": 1}, "sites_where_it_is_the_lowest_of_the_charges_tried_somewhere_in_the_gap": 6, "sites_by_unpaired_electrons": {"0": 5, "2": 1}, "sites_by_element_with_most_spin": {"Nb": 1}, "the_guests_spin_and_bonds_are_of": "the 5 of these sites with no carrier elsewhere", "spin_on_the_added_Nb_where_the_state_has_unpaired_electrons": {"mean": 1.36, "sites": 1}, "bonds_of_the_added_Nb": {"N": {"mean_number": 5.0, "mean_length_angstrom": 2.12}, "Si": {"mean_number": 0.6, "mean_length_angstrom": 2.56}}, "formation_energy_in_r2scan_ev": {"mean": 3.58, "standard_deviation": 0.79, "sites": 6}}], "film": {"cells": 6, "atoms_in_a_cell": {"N": 64, "Si": 48}, "atoms_of_all_its_cells_by_number_of_bonds_in_r2scan": {"N": {"2": 9, "3": 355, "4": 20}, "Si": {"4": 277, "5": 11}}, "density_in_r2scan_rvv10_g_per_cm3": 3.07, "static_dielectric_constant_in_r2scan": 8.51, "electronic_dielectric_constant_in_r2scan": 4.21, "gap_in_hse06_ev": 4.21, "gap_in_r2scan_ev": 3.29, "cells_found_to_trap_one_hole_stably_with_nothing_added_in_hse06": "6 of 6", "level_of_that_hole_above_valence_edge_in_hse06_ev": {"mean": 0.37, "standard_deviation": 0.08, "sites": 6}, "cells_found_to_trap_one_electron_stably_with_nothing_added_in_hse06": "6 of 6", "level_of_that_electron_above_valence_edge_in_hse06_ev": {"mean": 3.05, "standard_deviation": 0.23, "sites": 6}}, "run_times": ["a batch of r²SCAN relaxations in our DFT code, 63 runs (112 atoms): 10 to 430 s each on 16 vCPUs (AMD EPYC, Intel Xeon).", "a batch of HSE06 relaxations in our DFT code, 30 runs (112 atoms): 22 to 310 s each on 16 vCPUs (AMD EPYC).", "a batch of HSE06 single points in our DFT code, 6 runs (112 atoms): 137 to 212 s each on 16 vCPUs (AMD EPYC)."]}